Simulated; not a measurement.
{"formula": "Sc4PtGa3", "space_group": "P4/mmm", "property": "optical response and colour of a metal", "method": {"name": "r²SCAN", "program": "dft", "known_error": "In our tests on 21 metals, its reflectance near 633 nm missed the measured one by 4 percentage points in the median, but by 19 to 28 in copper, TiN and AuAl₂, and in an earlier test by 38 in VN."}, "notes": ["The spectrum is that of independent particles, without local fields or spin–orbit coupling. The free electrons' damping isn't calculated, but taken as 0.1 eV. The transitions between bands are smeared by 0.1 eV, and their lifetimes, which would smooth peaks and dips, are left out.", "A reflectance is a flat surface's at normal incidence, and the colour is that of its mirror reflection in daylight. They and ε are means over polarisations. The film is free-standing and has that mean ε, and the sunlight is AM1.5G. The sphere is far smaller than the wavelength, and a value for a range is a mean over photon energy.", "The lowest plasmon is taken as the first energy at which ε₁ rises through zero with an ε₂ under 2, or under 5 if that zero is sharp. The strongest peak of energy loss can lie far higher. Over 8 eV ε₁ often grazes zero, so the plasmon can be many eV wide, and another zero could have counted. Its energy hasn't been tested against measurement."], "caution": "The crystal's structure or ground state is in some doubt; see the notes after the results.", "structure": {"cell": {"a": 3.349, "c": 13.139}, "sites": [["Sc", "2g", 0, 0, 0.1193], ["Sc", "2g", 0, 0, 0.3727], ["Pt", "1c", 0.5, 0.5, 0], ["Ga", "1d", 0.5, 0.5, 0.5], ["Ga", "2h", 0.5, 0.5, 0.2468]], "relaxed_in": "r²SCAN", "starting_structure": "a calculated one from the Alexandria database"}, "values": {"unscreened_plasma_energy_of_free_electrons_eV": 3.46, "least_unscreened_plasma_energy_over_polarisations_eV": 2.48, "polarisation_of_plasmon_and_onset": "across c", "lowest_plasmon_eV": 13.89, "interband_onset_eV": null, "reflectance_percent": {"450 nm": 53, "550 nm": 56, "633 nm": 57, "650 nm": 58}, "permittivity_at_633_nm": {"ε1": -2.6, "ε2": 22}, "interband_ε2": {"0.5 eV": 22, "0.75 eV": 30, "1 eV": 44, "1.25 eV": 45, "1.5 eV": 34, "2 eV": 21, "3 eV": 12, "5 eV": 11}, "plasmonic_quality_−ε1/ε2_at_633_nm": 0.12, "colour_CIELAB": {"L*": 80, "a*": 0, "b*": 3, "C*": 3}, "sunlight_absorbed_by_an_opaque_piece_percent": 41, "daylight_through_a_10_nm_film_percent": 22, "width_of_hyperbolic_range_eV": 0.0, "absorption_of_a_small_sphere_in_water_um2_per_um3": {"400 to 700 nm": 16, "700 to 1350 nm": 3.9}, "mean_interband_ε2_from_800_to_2500_nm": 37}, "ground_state": {"method": "r²SCAN", "program": "dft", "energy_above_hull_meV_per_atom": 47, "magnetic_order": "none"}, "notes_on_the_results": {"notes": ["The free electrons' plasma energy is 3.46 eV (3.9 across c and 2.5 along c). The plasmon is given for light polarised across c, where the crystal conducts best. That polarisation's ε₁ first rises through zero at 0.61 eV, but with an ε₂ of 26 that is too damped to count as a plasmon. The lowest zero that is sharp, or has little loss, is the plasmon at 13.89 eV.", "Up to 8 eV, the mean ε₂ of the transitions between bands has local peaks of 44 at 1.2 eV and 12 at 5.7 eV. For light polarised across c, the ε₂ of the transitions between bands is already over 1 at 0.3 eV, the lowest energy that is looked at, so no onset is given. A clear window, in which it stays under 1 just above the plasmon, is looked for only where the plasmon lies under 5 eV.", "At 633 nm, depending on the polarisation, it reflects 57% across c and 59% along c, a contrast of 2 points.", "The absorption of a small sphere of it in water has no strong, clear peak between 0.5 and 5 eV, but rises to 47 μm² per μm³ by 5 eV. The sphere's plasmon needs ε₁ near −3.5 and a small ε₂.", "From 4.49 eV to 4.95 eV, ε₁ is negative for one polarisation and positive for another, and that is the widest of several such stretches. But to count as hyperbolic it has to be larger in size than ε₂ in both, and no such range is 0.05 eV wide. Within that stretch it comes nearest at 4.86 eV, where ε is −1.1 + 10i across c and 1.3 + 12i along c.", "The remaining notes are on the crystal's structure and ground state.", "Another structure of this formula, one from OQMD in space group Pmm2, lies 26 meV per atom below the crystal."]}, "run_times": {"this_property": ["r²SCAN single point with independent-particle optics (8 atoms, 392 k-points, 123 bands, k·p interpolation between the k-points): 2.5 min on 4 vCPUs (Intel Xeon)."]}}